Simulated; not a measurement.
{"formula": "TlCaP3O9", "space_group": "P-6c2", "property": "effective masses", "method": {"name": "r²SCAN without spin–orbit coupling or phonons, as the bare bands' conductivity masses, averaged over each edge's carriers at 300 K", "program": "The DFT code and BoltzTraP2 26.3.1", "known_error": "Without spin–orbit coupling, masses in compounds of Tl, Pb, Bi, Po or At can be far off, and in our tests on two lead chalcogenides were about four times the measured ones or more."}, "notes": ["A carrier's mass is the harmonic mean over directions.", "The distance to the next band is the least at one k-point, among the states within 0.1 eV of the edge.", "Spin–orbit coupling on its heavy atoms can change the masses markedly.", "The remaining notes are on the crystal's structure and ground state.", "The gap in r²SCAN is typically 20 to 30% too narrow, by our tests.", "With spin–orbit coupling a gap in r²SCAN is usually too narrow, so it needn't be nearer the real one than the gap without."], "structure": {"cell": {"a": 6.905, "c": 10.494}, "sites": [["Tl", "2a", 0, 0, 0], ["Ca", "2c", "1/3", "2/3", 0], ["P", "6k", 0.4437, 0.0642, 0.25], ["O", "6k", 0.4402, 0.2945, 0.25], ["O", "12l", 0.0542, 0.3971, 0.1283]], "relaxed_in": "r²SCAN", "starting_structure": "a guess, made by putting other elements into another crystal's structure, and relaxing or resizing it with learned potentials"}, "values": {"electron_mass_mₑ": 0.9, "electron_masses_by_direction_mₑ": {"in the ab plane": 1.3, "along c": 0.56}, "electron_density_of_states_mass_mₑ": 0.94, "effective_density_of_conduction_states_at_300_K_per_cm3": 2.3e+19, "conduction_bottom_at": "Γ", "distance_to_the_next_conduction_band_eV": 0.97, "hole_mass_mₑ": 1.7, "hole_masses_by_direction_mₑ": {"in the ab plane": 2.0, "along c": 1.2}, "hole_density_of_states_mass_mₑ": 2.5, "effective_density_of_valence_states_at_300_K_per_cm3": 1e+20, "valence_top_at": "K", "distance_to_the_next_valence_band_eV": 0.3}, "ground_state": {"method": "r²SCAN", "program": "dft", "energy_above_hull_meV_per_atom": 0, "magnetic_order": "none"}, "run_times": {"this_property": ["r²SCAN single point with band energies, 6 runs (28 atoms, 48 k-points): from 19 s (bands at 24 k-points) to 86 s (bands at 320 k-points) on 16 vCPUs (Intel Xeon), summing to 5.4 min.", "BoltzTraP2, band interpolation and Boltzmann transport (28 atoms, 4 bands, 265 irreducible k-points): 8 s on 4 vCPUs (AMD EPYC).", "Together these used 87 vCPU-minutes."]}}